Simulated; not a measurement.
{"formula": "Ti2FeIr2CuIn2", "space_group": "P-4m2", "property": "altermagnetism and spin splitting", "method": {"name": "r²SCAN", "program": "dft", "known_error": "Its classing of a given order agreed with a second analysis for all 137 antiferromagnets in our tests, so it is as sure as the calculated order and structure."}, "notes": ["In the calculated order, spins are opposed in all of the Fe–Fe pairs at 4.42 Å and in none at 6.25 Å. The real crystal's pattern can be another.", "The values leave out spin–orbit coupling.", "The remaining notes are on the crystal's structure and ground state.", "r²SCAN puts the magnetic metals Cr, Fe and Co too low in energy beside many of their compounds, so one that has been made can seem unstable, most of all where that element is among its competing phases.", "r²SCAN can give a metal moments that are too large, or that the real one lacks, and can choose the wrong order."], "values": {"is_altermagnet": false, "largest_spin_moment_within_a_sphere_μB": 2.6}, "structure": {"cell": {"a": 4.418, "c": 6.306}, "sites": [["Ti", "2g", 0, 0.5, 0.2423], ["Fe", "1a", 0, 0, 0], ["Ir", "1b", 0.5, 0.5, 0], ["Ir", "1d", 0, 0, 0.5], ["Cu", "1c", 0.5, 0.5, 0.5], ["In", "2g", 0, 0.5, 0.7475]], "relaxed_in": "r²SCAN", "starting_structure": "a calculated one from the Open Quantum Materials Database"}, "ground_state": {"method": "r²SCAN", "program": "dft", "energy_above_hull_meV_per_atom": 94, "magnetic_order": "antiferromagnetic"}, "notes_on_the_results": {"notes": ["It isn't an altermagnet, since a translation takes one spin's atoms to the other's, which makes the two spins' bands the same at every k-point. None of the orders that were searched is one."]}}